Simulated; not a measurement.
{"formula": "ZnCr3(SO4)6", "space_group": "R3", "property": "relaxed structure and formation energy", "method": {"name": "r²SCAN", "program": "dft", "known_error": "On oxides and halides in our tests, it missed measured formation enthalpies by 0.07 eV per atom and volumes by 1% on average. Its competing phases and elements may have used any of our builds. Put on one zero, their energies agreed within 0.13 meV per atom in nine of ten, but about one magnetic run in fifty ended in another state."}, "notes": ["A learned potential took the relaxation's first steps, and DFT finished it. No distortion of lower symmetry was looked for, except any that an order of spins or orbitals brings, so the crystal may be unstable against one.", "The hull is built from a list of measured and predicted phases of these elements, in the same method. Most of those were relaxed by a learned potential and then loosely by DFT, which in a few left the potential's cell as it was.", "In our tests the cohesive energies of 22 transition metals missed by 0.4 eV per atom on average, and a compound carries its elements' errors in proportion.", "The states at the Fermi level are averaged over about 0.1 eV.", "A label such as Cr1 counts that element's sites, in the structure's order.", "Our list of phases has no other structure of this formula, so none was compared.", "The relaxed crystal is itself among the listed phases, one from the Materials Project.", "Without a U, r²SCAN can turn an insulating oxide or halide with moments into a metal.", "r²SCAN can give a metal moments that are too large, or that the real one lacks, and can choose the wrong order."], "structure": {"cell": {"a": 8.151, "c": 22.067}, "sites": [["Zn", "3a", 0, 0, -0.002], ["Cr", "3a", 0, 0, 0.2072], ["Cr", "3a", 0, 0, 0.4945], ["Cr", "3a", 0, 0, 0.7009], ["S", "9b", 0.0013, 0.7103, 0.1007], ["S", "9b", 0.0534, 0.3782, 0.2681], ["O", "9b", 0.0459, 0.8318, 0.4442], ["O", "9b", 0.084, 0.8593, 0.751], ["O", "9b", 0.0872, 0.8525, 0.0535], ["O", "9b", 0.1425, 0.6863, 0.8251], ["O", "9b", 0.1503, 0.4622, 0.2103], ["O", "9b", 0.1616, 0.4673, 0.9299], ["O", "9b", 0.1853, 0.4255, 0.6132], ["O", "9b", 0.1982, 0.4437, 0.3175]], "relaxed_in": "r²SCAN", "before_relaxation": {"source": "a calculated one from the Materials Project", "space_group": "R3", "cell": {"a": 8.317, "c": 22.409}, "sites": [["Zn", "3a", 0, 0, 0], ["Cr", "3a", 0, 0, 0.2066], ["Cr", "3a", 0, 0, 0.4957], ["Cr", "3a", 0, 0, 0.7007], ["S", "9b", 0.004, 0.7112, 0.101], ["S", "9b", 0.049, 0.378, 0.2681], ["O", "9b", 0.0387, 0.8305, 0.4422], ["O", "9b", 0.0798, 0.8532, 0.7531], ["O", "9b", 0.0861, 0.8515, 0.0536], ["O", "9b", 0.1344, 0.6761, 0.8253], ["O", "9b", 0.1357, 0.4664, 0.2103], ["O", "9b", 0.1583, 0.4637, 0.9287], ["O", "9b", 0.1854, 0.4305, 0.6146], ["O", "9b", 0.1925, 0.4414, 0.3163]]}}, "values": {"formation_energy_eV_per_atom": -1.634, "energy_above_hull_meV_per_atom": 12, "cohesive_energy_eV_per_atom": 4.51, "band_gap_eV": 0.0, "states_at_fermi_level_per_eV_per_atom": 0.21, "unenhanced_sommerfeld_coefficient_mJ_per_K2_per_mol_of_atoms": 0.49, "density_g_per_cm3": 3.13, "volume_Å3_per_atom": 12.45, "magnetic_order": "ferromagnetic", "kind_of_order_is_decided_in_this_method": true, "net_moment_μB_per_formula_unit": 8.0, "dimensions_of_bonding": 3, "is_polar": true, "nearest_neighbours_Å": {"S–O": 1.45, "Cr–O": 1.92, "Zn–O": 2.06}, "neighbours": {"Zn": "6 O (3 at 2.06 and 3 at 2.07 Å) [ZnO₆ octahedron]", "Cr1 and Cr3": "6 O at 1.93 to 1.96 Å [CrO₆ octahedron, angles 85 to 98°]", "Cr2": "6 O (3 at 1.92 and 3 at 1.94 Å) [CrO₆ octahedron, angles 86 to 93°]", "S1 and S2": "4 O at 1.45 to 1.49 Å", "O1, O2, O4, O5, O6 and O8": "1 S at 1.47 to 1.49 Å and 1 Cr at 1.92 to 1.96 Å (S–O–Cr 136 to 153°)", "O3 and O7": "1 S at 1.45 Å and 1 Zn at 2.06 to 2.07 Å (S–O–Zn 136 to 139°)"}, "lowest_mixture_of_other_formulas": [{"formula": "Cr2(SO4)3", "space_group": "R-3", "share_of_atoms": 0.75, "formation_energy_eV_per_atom": -1.728}, {"formula": "ZnS2O7", "space_group": "P-1", "share_of_atoms": 0.147, "formation_energy_eV_per_atom": -1.439, "structure_is_by_analogy": true}, {"formula": "ZnSO4", "space_group": "Pnma", "share_of_atoms": 0.088, "formation_energy_eV_per_atom": -1.566, "structure_is_from": "the Materials Project"}, {"formula": "O2", "space_group": "C2/m", "share_of_atoms": 0.015, "formation_energy_eV_per_atom": -0.028, "structure_is_from": "the Materials Project"}], "energy_above_that_mixture_meV_per_atom": 12}, "notes_on_the_results": {"notes": ["Through its 6 O, Zn shares corners with 6 S. Through its 6 O, each Cr shares corners with 6 S. Through its 4 O, each S shares corners with 1 Zn and 3 Cr.", "The formation energy is relative to hcp Zn, antiferromagnetic bcc Cr, orthorhombic S₈ and O₂ molecules.", "Any gap is under 0.05 eV. Its Fermi level lies about 0.1 eV below a gap of about 2.5 eV, with 1 hole between them for every 34 atoms. A functional without exact exchange, or a high symmetry, can spread out a carrier that the real crystal traps."]}, "run_times": {"relaxation_and_ground_state": ["The learned potential PET-OMat, first guess at the structure, which DFT may not use (34 atoms): 10 s on 4 vCPUs (Intel Xeon).", "r²SCAN single point, 24 runs: from 11 s (34 atoms, 25 k-points, spin-polarised) to 2.2 min (68 atoms, 32 k-points, spin-polarised, light settings) on 16 vCPUs, summing to 18 min.", "r²SCAN relaxation, 3 runs (34 atoms, spin-polarised): from 62 s (98 k-points, 9 steps) to 6.3 min (120 k-points, 9 steps) on 16 vCPUs, summing to 9.0 min.", "r²SCAN single point with band energies, 2 runs (34 atoms, 6×6×6 k-mesh, spin-polarised): 42 s (bands at 17 k-points) and 2.7 min (bands at 91 k-points) on 16 vCPUs.", "Together these used 8.0 vCPU-hours."]}}